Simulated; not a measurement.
{"formula": "BaNiF4", "space_group": "Cmc2_1", "property": "vacancy", "of": {"defect": "Ni vacancy", "charge": 0}, "method": {"name": "r²SCAN+U (U = 2.4 eV on Ni) supercell, relaxed in a fixed cell", "program": "dft", "known_error": ""}, "notes": ["It is in an antiferromagnetic supercell of 96 atoms that repeats every 11.2 Å.", "With a U, the energy of elemental Ni has a shift that is fitted to measured formation enthalpies.", "In the compound the chemical potential of Ni is at most its element's, and wherever it is lower, the vacancy costs less by as much.", "Only the neutral defect was calculated, though in a crystal with a gap a charged one may cost less.", "The remaining notes are on the crystal's structure and ground state.", "In our tests on five chlorides and bromides, the gap in r²SCAN with a U was up to 1.5 eV too narrow. We have tested no fluoride, whose gap may be several eV too narrow.", "r²SCAN+U can choose the wrong magnetic order, or give one to a crystal that really has none."], "structure": {"cell": {"a": 4.171, "b": 14.468, "c": 5.801}, "sites": [["Ba", "4a", 0, 0.1453, 0], ["Ni", "4a", 0, 0.4117, 0.0376], ["F", "4a", 0, 0.0803, 0.542], ["F", "4a", 0, 0.3014, 0.2375], ["F", "4a", 0, 0.3318, 0.7663], ["F", "4a", 0, 0.4739, 0.3517]], "relaxed_in": "r²SCAN+U (U = 2.4 eV on Ni)", "starting_structure": "a measured one from the Crystallography Open Database"}, "values": {"formation_energy_with_its_atom_put_in_its_element_eV": 6.18, "element_as": "Ni's fitted energy", "change_of_net_moment_muB": 0.0}, "ground_state": {"method": "r²SCAN+U", "program": "dft", "energy_above_hull_meV_per_atom": 2, "magnetic_order": "antiferromagnetic"}, "notes_on_the_results": {"notes": ["Relaxing moves the nearest atoms: 6 F by 0.12 to 0.46 Å outwards. The distances that shorten by 0.4 Å or more, to under 3.6 Å, are 1 Ba–F from 3.02 to 2.58 Å, 2 Ba–F from 3.28 to 2.86 Å, 2 Ba–F from 3.83 to 3.42 Å, 1 F–F from 3.00 to 2.58 Å, 2 F–F from 3.87 to 3.45 Å and 1 F–F from 4.17 to 3.60 Å.", "The crystal's gap in r²SCAN+U is 5.00 eV, and the vacancy leaves 2.0 empty states in it, about 0.8 eV above the valence band, and 2.0 empty states in it, about 2.3 eV above the valence band, and 1.0 empty states in it, about 2.8 eV above the valence band, and 1.0 empty states in it, about 3.3 eV above the valence band. Further empty levels lie down to about 0.1 eV under the conduction band.", "If Ni's charge in the crystal is +2, as was assumed, its vacancy leaves two holes. A U can hold them on single atoms, so relaxations were started with them on chosen atoms, and with none chosen. In the lowest, they go mainly to 1 Ni at 3.9 Å and 1 Ni at 4.2 Å from the empty site. The moment within those atoms' spheres is 0.9 μB, against 1.7 in the crystal. Of the three starts, one ended in that state. The start on 2 Ni at 3.9 Å ended with them on 2 Ni at 3.9 Å, 0.05 eV higher. The start on 1 Ni at 3.9 Å and 1 Ni at 5.9 Å ended with them on 2 Ni at 3.9 Å, 0.05 eV higher. No start put a lone hole on a single anion. Other placements may be lower.", "One Ni lies 8.3 Å away, about as far as the supercell reaches, yet its bond to one F, which is 6.3 Å from the defect, goes from 2.09 to 2.21 Å. So the distortion may be that of the defect and its copies together, and a lone one's may differ. A learned potential (PET-OMat) gave DFT its first guess, and found no other low minimum by pushing the atoms around this vacancy. Two further starting structures for DFT had a new bond between two of the vacancy's anions. Those gave no clearly lower form. Also relaxed: the same site from a starting structure with bonded anions, 0.05 eV higher (its largest move is F's 0.39 Å and its shortest new contact is F–F at 2.57 Å)."]}, "run_times": {"this_property": ["The learned potential PET-OMat, relaxations of a supercell with a vacancy (95 atoms, 1 defect position): 68 s on 16 vCPUs (Intel Xeon).", "r²SCAN+U relaxation in a fixed cell, 11 runs (4 k-points, spin-polarised): from 94 s (96 atoms, 6 steps) to 7.0 min (95 atoms, 20 steps) on 16 vCPUs (AMD EPYC), summing to 50 min.", "r²SCAN+U single point (24 atoms, 16 k-points, spin-polarised): 18 s on 4 vCPUs (AMD EPYC).", "r²SCAN+U single point, 4 runs (spin-polarised): from 23 s (24 atoms, 64 k-points) to 2.4 min (96 atoms, 16 k-points) on 16 vCPUs (AMD EPYC), summing to 7.3 min.", "Together these used 16 vCPU-hours.", "Its runs, timed or not, include those on the perfect crystal, but not any shared ones behind its element's energy."]}}